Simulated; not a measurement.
{"formula": "Al2MoF9", "space_group": "P-3m1", "property": "magnetic ordering temperature, exchange couplings and magnons", "method": {"name": "r²SCAN+U (U = 2.7 eV on Mo) fit to collinear orders' energies, with a classical Monte Carlo", "program": "The DFT code and UppASD 6.0.2", "known_error": "On oxides and fluorides with a U it was mostly too low, and came within a quarter of the measured ordering temperature for 7 of 9 in our first test but only 1 of 11 in a second, where it gave 0.1 to 2 times the measured one, and it was far too high for a ferromagnetic iodide."}, "notes": ["These values belong to the calculated collinear order, which may well not be the real one, and another order would have others.", "The couplings are from the energies of collinear orders, with the relaxed crystal held. 6 runs were made, in cells of up to 24 atoms. The k-meshes have 36 points.", "They are fitted to E = −Σ J e·e over pairs of unit vectors, so a positive J favours parallel spins. There are 3 couplings, out to 8.5 Å, which take in those of longer bonds. They have as many terms as there are energies, so nothing tests the fit.", "The model leaves out anisotropy, which can hold a collinear order against a small gain.", "The Curie–Weiss temperature is much rougher than an ordering temperature, and can have the wrong sign where couplings compete.", "A coupling's neighbours are the number of such pairs that an atom of its first site has, on average.", "With the same couplings, quantum spins S would have mean-field and Curie–Weiss temperatures (S + 1)/S times as large as these classical ones.", "With a U the couplings and magnons may still be too strong. Classical spins order too low, which can hide that in the temperature.", "The remaining notes are on the crystal's structure and ground state.", "The gap in r²SCAN+U may be too narrow, but a U on Mo or W can also open a gap in a crystal that is really a metal.", "r²SCAN+U can choose the wrong magnetic order, or give one to a crystal that really has none."], "caution": "Some of these results are doubtful; see the notes after them.", "structure": {"cell": {"a": 5.275, "c": 6.665}, "sites": [["Al", "2d", "1/3", "2/3", 0.3507], ["Mo", "1a", 0, 0, 0], ["F", "3f", 0.5, 0, 0.5], ["F", "6i", 0.1753, 0.8247, 0.1913]], "relaxed_in": "r²SCAN+U (U = 2.7 eV on Mo)", "starting_structure": "a calculated one, made by putting other elements into a structure from the Materials Project or the Crystallography Open Database and relaxing it with the learned potential PET-OMat"}, "values": {"neel_temperature_K": null, "mean_field_temperature_K": null, "curie_weiss_temperature_K": -4.7, "model_keeps_the_order": false, "magnon_bandwidth_meV": null, "mean_spins_with_what_they_induce_μB": {"Mo": 3.0}, "chief_couplings": [{"pair": "Mo–Mo", "distance_Å": 5.27, "neighbours": 6, "spins": "67% opposed", "J_meV": -0.2}, {"pair": "Mo–Mo", "distance_Å": 6.67, "neighbours": 2, "spins": "parallel", "J_meV": 0.01}, {"pair": "Mo–Mo", "distance_Å": 8.5, "neighbours": 12, "spins": "67% opposed", "J_meV": 0.0}]}, "ground_state": {"method": "r²SCAN+U", "program": "dft", "energy_above_hull_meV_per_atom": 32, "magnetic_order": "antiferromagnetic"}, "notes_on_the_results": {"notes": ["All of one atom's couplings add up to: Mo +0.42 meV. In such a sum each counts as positive where it favours this order. In the model, parallel spins lie 0.81 meV per spin above this order, with the structure held.", "Cooled in UppASD, the model ends in a spiral or canted state, 0.10 meV per spin below this order. That gain is 32.7% of the cooled state's energy. In that state the Mo–Mo pairs at 5.27 Å that are parallel in this order have a mean cosine of −0.50, and the Mo–Mo pairs at 5.27 Å that are opposed in this order have a mean cosine of −0.50.", "In a classical Monte Carlo (UppASD) the cooled state orders at 0.86 K, against 2.4 K in mean field. Since that state isn't the collinear order that was calculated, neither of its temperatures is given as a value. In one direction its order has next to no stiffness, since its layers or chains are hardly coupled or since couplings cancel, and a lone layer or chain of such spins never quite orders. So the Monte Carlo's figure is only an estimate: the temperature at which the order spreads across the finite sample that was simulated, or across one of its layers. Whether and where the real crystal orders would depend on its anisotropy and on quantum fluctuations, which are left out."]}, "run_times": {"this_property": ["r²SCAN+U single point, 4 runs (24 atoms, 36 k-points, spin-polarised): 9 to 13 s each on 16 vCPUs (AMD EPYC), summing to 43 s.", "r²SCAN+U single point, 2 runs (24 atoms, 36 k-points, spin-polarised): 15 to 16 s each on 4 vCPUs (AMD EPYC).", "UppASD, classical Heisenberg Monte Carlo temperature scan with the model's ground state (2 spins and 20 couplings per cell, supercells of some thousands of spins): 34 s on 16 vCPUs (Intel Xeon).", "Together these used 23 vCPU-minutes."]}}